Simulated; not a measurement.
{"formula": "HfMo2O8", "space_group": "P-31c", "property": "relaxed structure and formation energy", "method": {"name": "r²SCAN+rVV10", "program": "dft", "known_error": "On layered crystals in our tests, it missed measured formation enthalpies by 0.08 eV per atom and volumes by 1.9% on average. Its competing phases and elements may have used one too. Put on one zero, their energies agreed within 0.13 meV per atom in nine of ten, but about one magnetic run in fifty ended in another state."}, "notes": ["The values with spin–orbit coupling rest on a further run, with no atom moved. All the others leave it out.", "The hull is built from a list of measured and predicted phases of these elements, in the same method. Most of those were relaxed by a learned potential and then loosely by DFT, which in a few left the potential's cell as it was.", "In our tests the cohesive energies of 22 transition metals missed by 0.4 eV per atom on average, and a compound carries its elements' errors in proportion.", "A label such as Hf1 counts that element's sites, in the structure's order.", "The formation energy is relative to hcp Hf, bcc Mo and O₂ molecules.", "A real form can lie above another if it is made at high pressure or temperature. DFT can also misrank two forms, as r²SCAN puts rutile above anatase, and hcp Co above bcc.", "In a wide-gap oxide of Ti, V, Nb, Ta, Mo or W, the gap in r²SCAN+rVV10 is typically 0 to 15% below the measured edge of absorption, by our tests."], "caution": "Some of these results are doubtful; see the notes after them.", "values": {"formation_energy_eV_per_atom": -2.558, "energy_above_hull_meV_per_atom": 22, "cohesive_energy_eV_per_atom": 6.33, "band_gap_eV": 3.64, "gap_is_direct": false, "least_direct_gap_eV": 3.72, "density_g_per_cm3": 4.96, "volume_Å3_per_atom": 15.17, "magnetic_order": "none", "formation_energy_with_spin_orbit_eV_per_atom": -2.556, "band_gap_with_spin_orbit_eV": 3.57, "least_direct_gap_with_spin_orbit_eV": 3.64, "dimensions_of_bonding": 2, "is_polar": false, "nearest_neighbours_Å": {"Mo–O": 1.71, "Hf–O": 2.06}, "neighbours": {"Hf1 and Hf2": "6 O at 2.06 Å [HfO₆ octahedron]", "Mo": "4 O (1 at 1.71, 1 at 1.78 and 2 at 1.79 Å) [MoO₄ tetrahedron]", "O1, O3 and O4": "1 Mo at 1.78 to 1.79 Å and 1 Hf at 2.06 Å (Mo–O–Hf 154 to 174°)", "O2": "1 Mo at 1.71 Å"}, "shortest_distances_of_other_pairs_Å": {"Hf–Mo": 3.75, "Mo–Mo": 3.82}, "lowest_mixture_of_other_formulas": [{"formula": "MoO3", "space_group": "P2_1/c", "share_of_atoms": 0.727, "formation_energy_eV_per_atom": -2.094}, {"formula": "HfO2", "space_group": "P2_1/c", "share_of_atoms": 0.273, "formation_energy_eV_per_atom": -3.864, "structure_is_from": "the Materials Project"}], "energy_above_that_mixture_meV_per_atom": 19}, "structure": {"cell": {"a": 10.069, "c": 11.401}, "sites": [["Hf", "2b", 0, 0, 0], ["Hf", "4f", "1/3", "2/3", 0.0296], ["Mo", "12i", 0.0166, 0.3429, 0.6529], ["O", "12i", 0.0052, 0.1693, 0.1047], ["O", "12i", 0.0514, 0.3643, 0.8001], ["O", "12i", 0.1634, 0.4966, 0.1307], ["O", "12i", 0.1618, 0.5008, 0.5721]], "relaxed_in": "r²SCAN+rVV10", "before_relaxation": {"source": "a calculated one from the Materials Project", "space_group": "P-31c", "cell": {"a": 10.034, "c": 11.691}, "sites": [["Hf", "2b", 0, 0, 0], ["Hf", "4f", "1/3", "2/3", 0.0256], ["Mo", "12i", 0.0152, 0.3421, 0.6497], ["O", "12i", 0.0028, 0.168, 0.1011], ["O", "12i", 0.0452, 0.3604, 0.7935], ["O", "12i", 0.164, 0.4975, 0.1234], ["O", "12i", 0.1643, 0.5015, 0.5743]]}}, "notes_on_the_results": {"notes": ["A learned potential took the relaxation's first steps, and DFT finished it. Its relaxation looked for no distortion of lower symmetry, except any that an order of spins or orbitals brings. A separate calculation of its harmonic phonons, in the same method, gave an imaginary mode. That may mean that the crystal would distort at 0 K. These values are for the structure as given.", "Through its 6 O, each Hf shares corners with 6 Mo. Through its 4 O, Mo shares corners with 3 Hf.", "The strongest bonds, judged by their lengths, form layers, and the shortest contact between those is O–O at 2.87 Å.", "The crystal lies 22 meV per atom above another structure of this formula, one from the Materials Project in space group C2/c. That structure has a formation energy of −2.580 eV per atom and 12.7 Å³ per atom, and is listed with 22 atoms in its primitive cell. On its own mesh of k-points, that structure's gap is 3.3 eV in r²SCAN+rVV10.", "The MoO₃ in the mixture lies 24 meV per atom below a measured form, which is in space group Pnma (COD 9014987).", "The relaxed crystal is itself among the listed phases, one from the Materials Project, and the Materials Project or the COD lists a sample in its space group.", "No moments survive from a start with parallel spins.", "The band gap is indirect, from a point near k = (0.66, −0.33, 0.14) to Γ. The least direct gap lies at Γ. Here k is in the reciprocal axes of the conventional cell."]}, "run_times": {"relaxation_and_ground_state": ["The learned potential PET-MAD, first guess at the structure, which DFT may not use (66 atoms): 21 s on 4 vCPUs (AMD EPYC).", "r²SCAN+rVV10 single point (66 atoms, 12 k-points, spin-polarised): 23 s on 16 vCPUs (Intel Xeon).", "r²SCAN+rVV10 single point (66 atoms, 2×2×2 k-mesh): 48 s on 4 vCPUs (Intel Xeon Platinum 8488C).", "r²SCAN+rVV10 relaxation (66 atoms, 12 k-points, 8 steps): 28 s on 16 vCPUs (AMD EPYC).", "r²SCAN+rVV10 relaxation (66 atoms, 4×4×4 k-mesh, 2 steps): 4 s on one H100 GPU.", "r²SCAN+rVV10 single point with band energies (66 atoms, 12 k-points, bands at 13 k-points): 3 s on one H100 GPU.", "r²SCAN+rVV10 single point with band energies (66 atoms, 12 k-points, bands at 10 k-points): 61 s on 4 vCPUs (AMD EPYC).", "r²SCAN+rVV10+SOC single point with band energies (66 atoms, 2×2×2 k-mesh, bands at 8 k-points): 55 s on 16 vCPUs (AMD EPYC).", "Together these used 37 vCPU-minutes and 7 s of an H100."]}}